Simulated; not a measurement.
{"formula": "Cs3LaI6", "space_group": "P4_2/m", "property": "orbital make-up of the electronic states", "method": {"name": "r²SCAN+rVV10, with Löwdin's projections of the states", "program": "our DFT code", "known_error": "In our tests on 61 crystals, our DFT code and VASP agreed within 0.05 eV on a centre and 1 point on a share nine times in ten, but another choice of orbitals often changes a share by 10 to 60% of itself, and typically moves a centre by 0.1 eV, or by 0.3 for an early metal's d and 0.7 for a metal's p."}, "notes": ["Our DFT code projects the states on free atoms' orbitals, made orthogonal by Löwdin's method, and our own script averages over energy, so counts and shares are approximate.", "A shell's centre is the mean energy of the middle 80% of its filled states, over all its element's atoms, and its marks are the means around their 10% and 90% points. Its count includes its share of the bonds, so a formally empty shell has one too.", "Energies are from the valence-band top, and states are counted down to −12 eV, or −17 for Cs 5p, La 5d and I 5p. A shell may have gaps between its marks, so its centre is a mean and needn't be a level. Weight in a distant band can pull a mark far out, and the centre too.", "The shares of the highest filled and the lowest empty state are means over any states that are degenerate with them. Those within 0.3 eV can differ, since a flatter band nearby can outweigh that state.", "The rest of the states lies in shells that aren't named, such as most elements' outer s, or in no orbital, as between the atoms. Most metals' empty p shells aren't projected on, so their neighbours' counts and shares take in part of that weight.", "The empty d shell of Cs isn't projected on, so the other atoms' shares take in part of that weight.", "The d shell of La is wide enough to take in part of the neighbours' states, so its weight in the filled states can be too high.", "The f shell of La is empty in the free atom, so its count is mixed in from other states, and its weight in the filled states depends much on the projection.", "r²SCAN puts the empty f levels of La too low, so their share of the lowest empty states can be too high.", "These states are calculated without spin–orbit coupling, which would split Cs 5p and I 5p.", "The remaining notes are on the crystal's structure and ground state.", "The gap of a halide in r²SCAN+rVV10 is typically 25 to 35% too narrow, by our tests.", "With spin–orbit coupling a gap in r²SCAN+rVV10 is usually too narrow, so it needn't be nearer the real one than the gap without."], "caution": "The crystal's structure or ground state is in some doubt; see the notes after the results.", "structure": {"cell": {"a": 10.542, "c": 8.645}, "sites": [["Cs", "2a", 0, 0, 0], ["Cs", "4j", 0.4062, 0.2314, 0], ["La", "2c", 0, 0.5, 0], ["I", "4j", 0.2891, 0.5748, 0], ["I", "8k", 0.0675, 0.2965, 0.2557]], "relaxed_in": "r²SCAN+rVV10", "starting_structure": "a calculated one from the Materials Project"}, "values": {"filled_shells": {"Cs 5p": {"electrons_per_atom": 6.0, "centre_eV": -7.18, "lower_mark_eV": -7.4, "upper_mark_eV": -7.1}, "La 5d": {"electrons_per_atom": 1.8, "centre_eV": null, "lower_mark_eV": null, "upper_mark_eV": -0.8}, "La 4f": {"electrons_per_atom": 0.2, "centre_eV": -0.51, "lower_mark_eV": -2.2, "upper_mark_eV": -0.1}, "I 5p": {"electrons_per_atom": 5.5, "centre_eV": -0.89, "lower_mark_eV": -1.7, "upper_mark_eV": -0.1}}, "shares_within_0.3_eV_of_the_valence_band_top_percent": {"I 5p": 97, "La 4f": 1, "La 5d": 1, "the rest": 2}, "shares_within_0.3_eV_of_the_conduction_band_bottom_percent": {"La 4f": 90, "La 5d": 6, "I 5p": 2, "the rest": 3}, "shares_of_the_highest_filled_state_percent": {"I 5p": 98, "the rest": 1}, "shares_of_the_lowest_empty_state_percent": {"La 5d": 71, "I 5p": 6, "the rest": 23}}, "ground_state": {"method": "r²SCAN+rVV10", "program": "our DFT code", "energy_above_hull_meV_per_atom": 0, "magnetic_order": "none"}, "notes_on_the_results": {"notes": ["Part of La 5d lies far down, among the s bands, which pull its lower mark down to −9.9 eV, and can pull its centre too, which comes out at −2.10 eV, so neither is given as a value.", "The highest energy at which Cs 5p holds most of the states is −7.07 eV, and the next band begins 4.90 eV above that.", "The remaining notes are on the crystal's structure and ground state.", "The ground state's band edges weren't searched for again with spin–orbit coupling, so its gap with that may be too wide."]}, "run_times": {"this_property": ["Our DFT code, r²SCAN+rVV10 single point with density of states (20 atoms, 3×3×3 k-mesh, 252-point k-mesh for the density of states): 71 s on 16 vCPUs (AMD EPYC)."]}}